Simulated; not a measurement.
{"series": "A free film of a compound in the phase monoclinic (P2₁/c) with (010) faces, 2 layers of cations thick, at its crystal's own lattice, bare", "what_changes": "the compound", "about": "These values are gathered from the members' own records, and the series may have further members that aren't given here. A pair of members is compared in the methods that have both. The methods disagree on it if two put it in opposite orders, each by more than any stated margin, and it's otherwise too close to tell if one is within that margin. Signs are counted likewise. A percentage is null where the mean size is within the margin. Agreement between methods doesn't show that they're right.", "quantities": [{"quantity": "the mean surface energy of its two faces, in J/m²", "methods_and_checks": ["Single points, in VASP unless another code is named, on r²SCAN+rVV10 structures that the learned potential PET-MAD searched, at 0 K with static nuclei. One-shot HSE06 is HSE06's energy and levels on r²SCAN+rVV10's orbitals, without self-consistency. r²SCAN+rVV10's bare surface energies, as means over Wulff shapes, against 17 measured on oxides, nearly all by calorimetry on powders: 28% off on average (our mark is 25%), and 7 are too large in size; the changes between them are 79% off (mark 50%), and 37 of 49 go the right way. This missed our marks. The measurements disagree too: monoclinic ZrO2 has 3.45 J/m² by its heat of solution (Radha et al., 2009), and 1.93 by that of adsorbing water (Drazin and Castro, 2015). r²SCAN+rVV10's shifts of the outer atoms, against 18 from diffraction on TiO2, Al2O3, MgO and ZnO: 64% off on average (our mark is 40%), and 12 are too large in size; 16 of 18 have the right sign. This missed our marks. A search with twice the effort, from another seed, found a lower form, by over 0.02 J/m², in 0 of 40 bare films that keep their phase. The largest gain was 0.00 J/m², or 0% of their mean surface energy. The records give the forms so found, but a film with no such start may have missed as much."], "members": [{"member": "HfO2", "note": "A film that we count as having left this phase is 1.37 J/m² lower in r²SCAN+rVV10. Any faces with which it leaves its phase are passed over, so its faces needn't be those that it has at other thicknesses.", "r²SCAN+rVV10": 2.579, "r²SCAN": 2.347, "PBEsol": 2.195, "LDA": 2.43, "one-shot HSE06": 2.175, "HSE06": 2.169}, {"member": "ZrO2", "note": "A film that we count as having left this phase is 1.24 J/m² lower in r²SCAN+rVV10. Any faces with which it leaves its phase are passed over, so its faces needn't be those that it has at other thicknesses.", "r²SCAN+rVV10": 2.314, "r²SCAN": 2.096, "PBEsol": 1.983, "LDA": 2.249, "one-shot HSE06": 1.977, "HSE06": 1.975}, {"member": "Hf0.5Zr0.5O2", "note": "A film that we count as having left this phase is 1.29 J/m² lower in r²SCAN+rVV10. Any faces with which it leaves its phase are passed over, so its faces needn't be those that it has at other thicknesses.", "r²SCAN+rVV10": 2.419, "r²SCAN": 2.192, "PBEsol": 2.071, "LDA": 2.337, "one-shot HSE06": 2.055, "HSE06": 2.051}], "agreement": {"margin": 0.02, "all methods": {"on_each_member's_sign": {"agree": 3, "disagree": 0}, "on_each_pair's_order": {"agree": 3, "disagree": 0}}, "r²SCAN against r²SCAN+rVV10": {"on_each_member's_sign": {"agree": 3, "disagree": 0}, "on_each_pair's_order": {"agree": 3, "disagree": 0}, "mean_difference": -0.226, "mean_absolute_difference_as_percent_of_the_mean_size": 9.3, "mean_absolute_difference_in_changes_between_members_as_percent_of_their_mean_size": 5.3}, "PBEsol against r²SCAN+rVV10": {"on_each_member's_sign": {"agree": 3, "disagree": 0}, "on_each_pair's_order": {"agree": 3, "disagree": 0}, "mean_difference": -0.354, "mean_absolute_difference_as_percent_of_the_mean_size": 14.5, "mean_absolute_difference_in_changes_between_members_as_percent_of_their_mean_size": 20.0}, "LDA against r²SCAN+rVV10": {"on_each_member's_sign": {"agree": 3, "disagree": 0}, "on_each_pair's_order": {"agree": 3, "disagree": 0}, "mean_difference": -0.0987, "mean_absolute_difference_as_percent_of_the_mean_size": 4.0, "mean_absolute_difference_in_changes_between_members_as_percent_of_their_mean_size": 31.7}, "one-shot HSE06 against r²SCAN+rVV10": {"on_each_member's_sign": {"agree": 3, "disagree": 0}, "on_each_pair's_order": {"agree": 3, "disagree": 0}, "mean_difference": -0.368, "mean_absolute_difference_as_percent_of_the_mean_size": 15.1, "mean_absolute_difference_in_changes_between_members_as_percent_of_their_mean_size": 25.3}, "HSE06 against r²SCAN+rVV10": {"on_each_member's_sign": {"agree": 3, "disagree": 0}, "on_each_pair's_order": {"agree": 3, "disagree": 0}, "mean_difference": -0.372, "mean_absolute_difference_as_percent_of_the_mean_size": 15.3, "mean_absolute_difference_in_changes_between_members_as_percent_of_their_mean_size": 26.8}}}, {"quantity": "the film's energy over the compound's usual crystal, in meV per cation", "methods_and_checks": ["Single points, in VASP unless another code is named, on r²SCAN+rVV10 structures that the learned potential PET-MAD searched, at 0 K with static nuclei. One-shot HSE06 is HSE06's energy and levels on r²SCAN+rVV10's orbitals, without self-consistency. r²SCAN+rVV10's bare surface energies, as means over Wulff shapes, against 17 measured on oxides, nearly all by calorimetry on powders: 28% off on average (our mark is 25%), and 7 are too large in size; the changes between them are 79% off (mark 50%), and 37 of 49 go the right way. This missed our marks. The measurements disagree too: monoclinic ZrO2 has 3.45 J/m² by its heat of solution (Radha et al., 2009), and 1.93 by that of adsorbing water (Drazin and Castro, 2015). r²SCAN+rVV10's shifts of the outer atoms, against 18 from diffraction on TiO2, Al2O3, MgO and ZnO: 64% off on average (our mark is 40%), and 12 are too large in size; 16 of 18 have the right sign. This missed our marks. A search with twice the effort, from another seed, found a lower form, by over 0.02 J/m², in 0 of 40 bare films that keep their phase. The largest gain was 0.00 J/m², or 0% of their mean surface energy. The records give the forms so found, but a film with no such start may have missed as much."], "members": [{"member": "HfO2", "note": "A film that we count as having left this phase is 1.37 J/m² lower in r²SCAN+rVV10. Any faces with which it leaves its phase are passed over, so its faces needn't be those that it has at other thicknesses.", "r²SCAN+rVV10": 2120.8, "r²SCAN": 1929.8, "PBEsol": 1804.6, "LDA": 1997.8, "one-shot HSE06": 1788.4, "HSE06": 1783.2}, {"member": "ZrO2", "note": "A film that we count as having left this phase is 1.24 J/m² lower in r²SCAN+rVV10. Any faces with which it leaves its phase are passed over, so its faces needn't be those that it has at other thicknesses.", "r²SCAN+rVV10": 1935.6, "r²SCAN": 1753.3, "PBEsol": 1658.5, "LDA": 1880.8, "one-shot HSE06": 1653.7, "HSE06": 1651.9}, {"member": "Hf0.5Zr0.5O2", "note": "A film that we count as having left this phase is 1.29 J/m² lower in r²SCAN+rVV10. Any faces with which it leaves its phase are passed over, so its faces needn't be those that it has at other thicknesses.", "r²SCAN+rVV10": 2005.5, "r²SCAN": 1816.7, "PBEsol": 1716.7, "LDA": 1936.9, "one-shot HSE06": 1703.4, "HSE06": 1700.2}], "agreement": {"margin": 3.0, "all methods": {"on_each_member's_sign": {"agree": 3, "disagree": 0}, "on_each_pair's_order": {"agree": 3, "disagree": 0}}, "r²SCAN against r²SCAN+rVV10": {"on_each_member's_sign": {"agree": 3, "disagree": 0}, "on_each_pair's_order": {"agree": 3, "disagree": 0}, "mean_difference": -187.0, "mean_absolute_difference_as_percent_of_the_mean_size": 9.3, "mean_absolute_difference_in_changes_between_members_as_percent_of_their_mean_size": 4.7}, "PBEsol against r²SCAN+rVV10": {"on_each_member's_sign": {"agree": 3, "disagree": 0}, "on_each_pair's_order": {"agree": 3, "disagree": 0}, "mean_difference": -294.0, "mean_absolute_difference_as_percent_of_the_mean_size": 14.6, "mean_absolute_difference_in_changes_between_members_as_percent_of_their_mean_size": 21.1}, "LDA against r²SCAN+rVV10": {"on_each_member's_sign": {"agree": 3, "disagree": 0}, "on_each_pair's_order": {"agree": 3, "disagree": 0}, "mean_difference": -82.1, "mean_absolute_difference_as_percent_of_the_mean_size": 4.1, "mean_absolute_difference_in_changes_between_members_as_percent_of_their_mean_size": 36.8}, "one-shot HSE06 against r²SCAN+rVV10": {"on_each_member's_sign": {"agree": 3, "disagree": 0}, "on_each_pair's_order": {"agree": 3, "disagree": 0}, "mean_difference": -305.0, "mean_absolute_difference_as_percent_of_the_mean_size": 15.1, "mean_absolute_difference_in_changes_between_members_as_percent_of_their_mean_size": 27.3}, "HSE06 against r²SCAN+rVV10": {"on_each_member's_sign": {"agree": 3, "disagree": 0}, "on_each_pair's_order": {"agree": 3, "disagree": 0}, "mean_difference": -309.0, "mean_absolute_difference_as_percent_of_the_mean_size": 15.3, "mean_absolute_difference_in_changes_between_members_as_percent_of_their_mean_size": 29.1}}}, {"quantity": "the film's gap, in eV", "methods_and_checks": ["Single points, in VASP unless another code is named, on r²SCAN+rVV10 structures that the learned potential PET-MAD searched, at 0 K with static nuclei. One-shot HSE06 is HSE06's energy and levels on r²SCAN+rVV10's orbitals, without self-consistency. The crystals' ionisation energies in HSE06, one-shot or self-consistent, against 9 from photoemission on oxides and GaN: 7% off on average (our mark is 10%), and 3 are too large in size; the changes between them are 71% off (mark 50%), and 24 of 27 go the right way. This missed our marks. A search with twice the effort, from another seed, found a lower form, by over 0.02 J/m², in 0 of 40 bare films that keep their phase. The largest gain was 0.00 J/m², or 0% of their mean surface energy. The records give the forms so found, but a film with no such start may have missed as much. One-shot gaps are wider than self-consistent ones by 10% in TiO2, 32% in CeO2, and within 5% of them in our other compounds that had both."], "members": [{"member": "HfO2", "note": "A film that we count as having left this phase is 1.37 J/m² lower in r²SCAN+rVV10. Any faces with which it leaves its phase are passed over, so its faces needn't be those that it has at other thicknesses.", "r²SCAN+rVV10": 3.88, "one-shot HSE06": 4.97, "HSE06": 4.86}, {"member": "ZrO2", "note": "A film that we count as having left this phase is 1.24 J/m² lower in r²SCAN+rVV10. Any faces with which it leaves its phase are passed over, so its faces needn't be those that it has at other thicknesses.", "r²SCAN+rVV10": 3.63, "one-shot HSE06": 4.77, "HSE06": 4.69}, {"member": "Hf0.5Zr0.5O2", "note": "A film that we count as having left this phase is 1.29 J/m² lower in r²SCAN+rVV10. Any faces with which it leaves its phase are passed over, so its faces needn't be those that it has at other thicknesses.", "r²SCAN+rVV10": 3.64, "one-shot HSE06": 4.78, "HSE06": 4.69}], "agreement": {"margin": 0.05, "all methods": {"on_each_member's_sign": {"agree": 3, "disagree": 0}, "on_each_pair's_order": {"agree": 2, "disagree": 0, "too_close_to_tell": 1}}, "one-shot HSE06 against r²SCAN+rVV10": {"on_each_member's_sign": {"agree": 3, "disagree": 0}, "on_each_pair's_order": {"agree": 2, "disagree": 0, "too_close_to_tell": 1}, "mean_difference": 1.12, "mean_absolute_difference_as_percent_of_the_mean_size": 30.2, "mean_absolute_difference_in_changes_between_members_as_percent_of_their_mean_size": 20.0}, "HSE06 against r²SCAN+rVV10": {"on_each_member's_sign": {"agree": 3, "disagree": 0}, "on_each_pair's_order": {"agree": 2, "disagree": 0, "too_close_to_tell": 1}, "mean_difference": 1.03, "mean_absolute_difference_as_percent_of_the_mean_size": 27.7, "mean_absolute_difference_in_changes_between_members_as_percent_of_their_mean_size": 32.0}}}, {"quantity": "the crystal's ionisation energy through the film's faces, as their mean, in eV", "methods_and_checks": ["Single points, in VASP unless another code is named, on r²SCAN+rVV10 structures that the learned potential PET-MAD searched, at 0 K with static nuclei. One-shot HSE06 is HSE06's energy and levels on r²SCAN+rVV10's orbitals, without self-consistency. The crystals' ionisation energies in HSE06, one-shot or self-consistent, against 9 from photoemission on oxides and GaN: 7% off on average (our mark is 10%), and 3 are too large in size; the changes between them are 71% off (mark 50%), and 24 of 27 go the right way. This missed our marks. A search with twice the effort, from another seed, found a lower form, by over 0.02 J/m², in 0 of 40 bare films that keep their phase. The largest gain was 0.00 J/m², or 0% of their mean surface energy. The records give the forms so found, but a film with no such start may have missed as much. One-shot gaps are wider than self-consistent ones by 10% in TiO2, 32% in CeO2, and within 5% of them in our other compounds that had both."], "members": [{"member": "HfO2", "note": "A film that we count as having left this phase is 1.37 J/m² lower in r²SCAN+rVV10. Any faces with which it leaves its phase are passed over, so its faces needn't be those that it has at other thicknesses.", "r²SCAN+rVV10": 7.4, "one-shot HSE06": 8.14, "HSE06": 8.15}, {"member": "ZrO2", "note": "A film that we count as having left this phase is 1.24 J/m² lower in r²SCAN+rVV10. Any faces with which it leaves its phase are passed over, so its faces needn't be those that it has at other thicknesses.", "r²SCAN+rVV10": 7.56, "one-shot HSE06": 8.31, "HSE06": 8.32}, {"member": "Hf0.5Zr0.5O2", "note": "A film that we count as having left this phase is 1.29 J/m² lower in r²SCAN+rVV10. Any faces with which it leaves its phase are passed over, so its faces needn't be those that it has at other thicknesses.", "r²SCAN+rVV10": 7.58, "one-shot HSE06": 8.33, "HSE06": 8.34}], "agreement": {"margin": 0.05, "all methods": {"on_each_member's_sign": {"agree": 3, "disagree": 0}, "on_each_pair's_order": {"agree": 2, "disagree": 0, "too_close_to_tell": 1}}, "one-shot HSE06 against r²SCAN+rVV10": {"on_each_member's_sign": {"agree": 3, "disagree": 0}, "on_each_pair's_order": {"agree": 2, "disagree": 0, "too_close_to_tell": 1}, "mean_difference": 0.747, "mean_absolute_difference_as_percent_of_the_mean_size": 9.9, "mean_absolute_difference_in_changes_between_members_as_percent_of_their_mean_size": 5.6}, "HSE06 against r²SCAN+rVV10": {"on_each_member's_sign": {"agree": 3, "disagree": 0}, "on_each_pair's_order": {"agree": 2, "disagree": 0, "too_close_to_tell": 1}, "mean_difference": 0.757, "mean_absolute_difference_as_percent_of_the_mean_size": 10.1, "mean_absolute_difference_in_changes_between_members_as_percent_of_their_mean_size": 5.6}}}, {"quantity": "the mean surface stress, in N/m", "methods_and_checks": ["Single points, in VASP unless another code is named, on r²SCAN+rVV10 structures that the learned potential PET-MAD searched, at 0 K with static nuclei. One-shot HSE06 is HSE06's energy and levels on r²SCAN+rVV10's orbitals, without self-consistency. It hasn't been checked against measurements. A search with twice the effort, from another seed, found a lower form, by over 0.02 J/m², in 0 of 40 bare films that keep their phase. The largest gain was 0.00 J/m², or 0% of their mean surface energy. The records give the forms so found, but a film with no such start may have missed as much."], "members": [{"member": "HfO2", "note": "A film that we count as having left this phase is 1.37 J/m² lower in r²SCAN+rVV10. Any faces with which it leaves its phase are passed over, so its faces needn't be those that it has at other thicknesses.", "r²SCAN+rVV10": -2.55}, {"member": "ZrO2", "note": "A film that we count as having left this phase is 1.24 J/m² lower in r²SCAN+rVV10. Any faces with which it leaves its phase are passed over, so its faces needn't be those that it has at other thicknesses.", "r²SCAN+rVV10": 0.68}, {"member": "Hf0.5Zr0.5O2", "note": "A film that we count as having left this phase is 1.29 J/m² lower in r²SCAN+rVV10. Any faces with which it leaves its phase are passed over, so its faces needn't be those that it has at other thicknesses.", "r²SCAN+rVV10": 0.55}]}]}